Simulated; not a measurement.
{"formula": "MnRhGa2", "space_group": "P4/mmm", "property": "magnetic ground state among collinear orders", "method": {"name": "r²SCAN", "program": "dft", "known_error": "On metals of V to Ni other than oxides and halides in our tests, it told rightly whether a magnet has a net moment or is an antiferromagnet in 82 of 96, made strong magnets' net moments 14% too large on average, and gave moments to 13 of 22 that have no magnetic order. Its competing phases and elements may have used any of our builds. Put on one zero, their energies agreed within 0.13 meV per atom in nine of ten, but about one magnetic run in fifty ended in another state."}, "notes": ["The moments are spins alone, and a site's is that within a sphere whose radius is about 0.4 of its atom's shortest bond.", "Moments that are too large can reverse the polarisation's sign, as they do in iron.", "In our tests r²SCAN made most magnetic metals' net moments too large, a few by over half. A weak moment can be several times too large, and even a large one may not be real."], "caution": "Some of these results are doubtful; see the notes after them.", "values": {"magnetic_order": "ferromagnetic", "kind_of_order_is_decided_in_this_method": true, "net_moment_μB_per_formula_unit": 2.79, "magnetisation_T": 0.59, "site_moments_μB": {"Mn": 3.21, "Rh": -0.22, "Ga": -0.07}, "spin_polarisation_at_fermi_level_percent": -29, "list_of_orders": [{"order": "parallel spins", "energy_meV_per_magnetic_atom": 0}, {"order": "spins opposed in none of the Mn–Mn pairs at 2.89 Å, none at 4.09 Å and half at 6.58 Å", "energy_meV_per_magnetic_atom": 3.6}, {"order": "spins opposed in none of the Mn–Mn pairs at 2.89 Å, none at 4.09 Å and all at 6.58 Å", "energy_meV_per_magnetic_atom": 16.1}, {"order": "spins opposed in half of the Mn–Mn pairs at 2.89 Å, half at 4.09 Å and none at 6.58 Å", "energy_meV_per_magnetic_atom": 76}, {"order": "spins opposed in all of the Mn–Mn pairs at 2.89 Å, none at 4.09 Å and none at 6.58 Å", "energy_meV_per_magnetic_atom": 140}]}, "structure": {"cell": {"a": 2.893, "c": 6.579}, "sites": [["Mn", "1a", 0, 0, 0], ["Rh", "1b", 0, 0, 0.5], ["Ga", "2h", 0.5, 0.5, 0.2586]], "relaxed_in": "r²SCAN", "starting_structure": "a calculated one from the Alexandria database"}, "ground_state": {"method": "r²SCAN", "program": "dft", "energy_above_hull_meV_per_atom": 66}, "notes_on_the_results": {"notes": ["By their coarse meshes of k-points, the list's energies can be several meV off.", "The polarisation is averaged over about 0.1 eV, and is negative since it favours the minority spin.", "This is the lowest state found from eight collinear starts. The list's distances and energies, per Mn, are from rougher runs with fewer k-points, on the structure relaxed from parallel spins. With the two compared states relaxed and with the full k-points, the best other state of short period (spins opposed in none of the pairs at 2.89 Å, none at 4.09 Å and all at 6.58 Å) lies 12.9 meV per Mn higher. An order that turns over less often, as with two layers up and two down, or unevenly, as with one spin in four, lies closer to parallel spins, at +5.6 meV per Mn with the full k-points, but isn't counted as the best other state. The list leaves out further states, from +120 up."]}}